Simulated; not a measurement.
{"formula": "C22H36CdN6O10S4", "space_group": "P-1", "property": "orbital make-up of the electronic states", "method": {"name": "r²SCAN+rVV10, with Löwdin's projections of the states", "program": "our DFT code", "known_error": "In our tests on 61 crystals, our DFT code and VASP agreed within 0.05 eV on a centre and 1 point on a share nine times in ten, but another choice of orbitals often changes a share by 10 to 60% of itself, and typically moves a centre by 0.1 eV, or by 0.3 for an early metal's d and 0.7 for a metal's p."}, "notes": ["Our DFT code projects the states on free atoms' orbitals, made orthogonal by Löwdin's method, and our own script averages over energy, so counts and shares are approximate.", "A shell's centre is the mean energy of the middle 80% of its filled states, over all its element's atoms, and its marks are the means around their 10% and 90% points. Its count includes its share of the bonds, so a formally empty shell has one too.", "In our tests against measurement (in arXiv:1505.05245 and arXiv:2007.11150), r²SCAN put the d states of Zn and Cd 1.6 to 3.2 eV too high.", "Energies are from the valence-band top, and states are counted down to −12 eV, or −17 for Cd 4d. A shell may have gaps between its marks, so its centre is a mean and needn't be a level. Weight in a distant band can pull a mark far out, and the centre too.", "The shares of the highest filled and the lowest empty state are means over any states that are degenerate with them. Those within 0.3 eV can differ, since a flatter band nearby can outweigh that state.", "The rest of the states lies in shells that aren't named, such as most elements' outer s, or in no orbital, as between the atoms. Most metals' empty p shells aren't projected on, so their neighbours' counts and shares take in part of that weight.", "The remaining notes are on the crystal's structure and ground state.", "In a crystal of molecules, the gap in r²SCAN+rVV10 was typically 35 to 45% narrower than by G₀W₀ in our tests."], "caution": "Some of these results are doubtful; see the notes after them.", "values": {"filled_shells": {"N 2p": {"electrons_per_atom": 2.7, "centre_eV": -6.44, "lower_mark_eV": -10.4, "upper_mark_eV": -1.5}, "H 1s": {"electrons_per_atom": 0.7, "centre_eV": -5.61, "lower_mark_eV": -10.1, "upper_mark_eV": -2.5}, "Cd 4d": {"electrons_per_atom": 10.0, "centre_eV": -7.1, "lower_mark_eV": -7.8, "upper_mark_eV": -6.4}, "C 2p": {"electrons_per_atom": 2.7, "centre_eV": -5.63, "lower_mark_eV": -9.0, "upper_mark_eV": -2.7}, "O 2p": {"electrons_per_atom": 4.5, "centre_eV": -3.54, "lower_mark_eV": -8.5, "upper_mark_eV": -0.6}, "S 3p": {"electrons_per_atom": 4.4, "centre_eV": -1.67, "lower_mark_eV": -5.6, "upper_mark_eV": -0.1}}, "shares_within_0.3_eV_of_the_valence_band_top_percent": {"S 3p": 52, "O 2p": 28, "N 2p": 8, "C 2p": 7, "H 1s": 2, "Cd 4d": 1, "the rest": 2}, "shares_within_0.3_eV_of_the_conduction_band_bottom_percent": {"C 2p": 46, "N 2p": 21, "S 3p": 12, "H 1s": 6, "O 2p": 2, "the rest": 12}, "shares_of_the_highest_filled_state_percent": {"S 3p": 78, "N 2p": 7, "C 2p": 6, "Cd 4d": 3, "O 2p": 2, "H 1s": 1, "the rest": 2}, "shares_of_the_lowest_empty_state_percent": {"C 2p": 48, "N 2p": 21, "S 3p": 14, "H 1s": 6, "the rest": 10}}, "structure": {"cell": {"a": 8.347, "b": 9.334, "c": 10.503, "alpha": 97.54, "beta": 111.92, "gamma": 101.89}, "sites": [["N", "2i", 0.1324, 0.7726, 0.8329], ["N", "2i", 0.2498, 0.7268, 0.3545], ["N", "2i", 0.2712, 0.3142, 0.8636], ["H", "2i", 0.0179, 0.4478, 0.8634], ["H", "2i", 0.0594, 0.6673, 0.038], ["H", "2i", 0.0829, 0.3648, 0.6872], ["H", "2i", 0.0966, 0.0994, 0.6237], ["H", "2i", 0.132, 0.4823, 0.4544], ["H", "2i", 0.1571, 0.2094, 0.5137], ["H", "2i", 0.1801, 0.5019, 0.2386], ["H", "2i", 0.2182, 0.7235, 0.6031], ["H", "2i", 0.3102, 0.433, 0.7185], ["H", "2i", 0.305, 0.4008, 0.4483], ["H", "2i", 0.3296, 0.0453, 0.8091], ["H", "2i", 0.3368, 0.9282, 0.5069], ["H", "2i", 0.411, 0.5904, 0.3391], ["H", "2i", 0.4509, 0.8093, 0.7102], ["H", "2i", 0.4441, 0.8819, 0.17], ["H", "2i", 0.4901, 0.265, 0.0136], ["H", "2i", 0.4579, 0.6218, 0.097], ["H", "2i", 0.5086, 0.8456, 0.5013], ["Cd", "1a", 0, 0, 0], ["C", "2i", 0.0073, 0.6659, 0.1192], ["C", "2i", 0.146, 0.7783, 0.2515], ["C", "2i", 0.1736, 0.3018, 0.9379], ["C", "2i", 0.1967, 0.1947, 0.6214], ["C", "2i", 0.2102, 0.3372, 0.7194], ["C", "2i", 0.2689, 0.5062, 0.4587], ["C", "2i", 0.2769, 0.5761, 0.3381], ["C", "2i", 0.3541, 0.7414, 0.6065], ["C", "2i", 0.3715, 0.8226, 0.4941], ["C", "2i", 0.426, 0.1413, 0.8033], ["C", "2i", 0.4458, 0.2812, 0.9067], ["O", "2i", 0.0469, 0.8029, 0.7201], ["O", "2i", 0.1592, 0.6461, 0.8373], ["O", "2i", 0.1962, 0.8719, 0.9484], ["O", "2i", 0.3662, 0.1633, 0.6632], ["O", "2i", 0.3944, 0.601, 0.5905], ["S", "2i", 0.1589, 0.9628, 0.2635], ["S", "2i", 0.2492, 0.2618, 0.0997]], "relaxed_in": "r²SCAN+rVV10", "starting_structure": "a measured one from the Crystallography Open Database"}, "ground_state": {"method": "r²SCAN+rVV10", "program": "our DFT code", "energy_above_hull_meV_per_atom": 323, "magnetic_order": "none"}, "notes_on_the_results": {"notes": ["What a shell has below the lowest energy that is counted, as in the 2s bands of N, O and F, is left out, so its count can be short. That limit may run through a band here, so the marks and centres of N 2p and H 1s may depend on it."]}, "run_times": {"this_property": ["Our DFT code, r²SCAN+rVV10 single point with density of states (79 atoms, 36 k-points, 336-point k-mesh for the density of states): 5.8 min on 16 vCPUs (Intel Xeon)."]}}